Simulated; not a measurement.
{"title": "A matched pair for the selective deposition of Mo: Mo(CO)₆, with butanal as the inhibitor, on Mo(110) and on Si₃N₄", "precursor": "Mo(CO)₆ [hexacarbonylmolybdenum]", "inhibitor": "butanal", "co-reactant": "H₂ [hydrogen]", "series": ["Selective deposition: each precursor, after butanal, on two surfaces. The first is bare Mo(110), and the second is amorphous Si₃N₄ with 4.3 NH₂ and 4.3 NH per nm²", "Selective deposition: Mo(CO)₆ [hexacarbonylmolybdenum], after each inhibitor, on two surfaces. The first is bare Mo(110), and the second is amorphous Si₃N₄ with 4.3 NH₂ and 4.3 NH per nm²"], "method": "Plane-wave PAW DFT, on periodic slabs. Learned potentials quenched any glass and proposed the poses and paths, and r²SCAN+rVV10 refined the lowest, so it gives the structures, bond lengths and charges. The other functionals' energies are single points on those structures, with hybrids only where the slab has a gap. A lower pose or path may exist, and only a few sorts of first reaction were searched. On a layer those were up to three sorts at what is left of the surface, and one attack on the inhibitor.", "known_errors": "Such calculations failed our test of whether they predict a measured selectivity. A kinetic rule, which we fixed beforehand, turned their energies into a call of growth on one surface, on the other, or with no selectivity. It was right for 22 of 50 published cases (44%), where always saying “no selectivity” is right for 25. Of the 25 selective cases it got 6 and had 3 backwards, and it called 9 of the other 25 selective. Where all the functionals agreed it was right for 19 of 38. On 24 further cases it got 11, as does that same guess. This tests the slabs, the energies and that rule together, and says nothing of any one energy's accuracy. The simpler comparisons of rates that are given here weren't tested themselves, and neither they nor the methods' agreement should be read as a forecast of whether or where a film grows. Each surface is one small, ideal patch, which is taken to stay as it is. A rate is that of the most reactive site that was found, however scarce, so a face with few such sites can seem as reactive as one with many. Steps, grain boundaries, dirt, later reactions, the precursor's decomposition in the gas and the growth of nuclei are left out, so a ratio of first steps' rates isn't a film's selectivity. This method's transition states missed our check against measurements: r²SCAN+rVV10 put 18 of 19, mostly of small molecules on silicon and metals, lower against the gas than experiments do, and was off by 0.38 eV on average (76% of their mean size, or 3.7 decades in a rate at 250 °C), and rev-vdW-DF2 by 0.30 eV (59%). A second check judged r²SCAN+rVV10's mean errors by pass marks that we fixed beforehand. Its measurements are mostly of small molecules, and its desorptions mostly of weakly bound ones, near 200 K. The 55 free-energy barriers to desorption from metals were 22% off, mostly too high, which passes, but is no better than guessing one value for all (rev-vdW-DF2 was 30% off, mostly too low, and misses). Without Au and Ag r²SCAN+rVV10's error is 32%, which would miss. The 31 on bare oxides and graphite were 18% off, which passes (rev-vdW-DF2 was 29% off, and misses). The 20 prefactors of desorption were 1.5 decades off, mostly too high, which only just passes, but is no better than guessing one value for all. The 16 free-energy barriers to a first reaction on metals were 26% off, mostly too low, which misses (rev-vdW-DF2 was 26% off, mostly too low, and misses). The 14 free-energy barriers to a layer's decomposition on metals were 51% off, mostly too high, which misses, and is no better than guessing one value for all (rev-vdW-DF2 was 50% off, and misses). The worst was four times too high, in a perfect layer that left its fragments no free site, and 3 more layers gave no value. The 10 chances that a precursor reacts at a collision were 4.2 decades off, too high in 8, which misses, and is no better than guessing one value for all (rev-vdW-DF2 was 4.0 decades off, too high in 8, and misses). About half of those references are our estimates from the dose that saturates a face, whereas the calculation is for its best site. The 12 chances that H₂ or CH₄ reacts at a collision with a metal were 1.6 decades off, too high in 12, which passes (rev-vdW-DF2 was 1.0 decades off, too high in 10, and passes). The 43 full layers' densities were 27% off, which misses. On metals the outcome was right for 42 of 43 molecules that react on heating, and 18 of 27 that leave whole, which misses. Another 5 of its slowest cases hadn't ended. No rate was checked for a precursor of Mo, Ru or Hf, on a native oxide, or for any precursor on a layer. The Si₃N₄ slab isn't in its lowest form. The values here count from the slab as it was prepared, unless they say otherwise.", "definitions": "Energies are electronic ones, in eV, with no zero-point term. A binding energy, a top and a reaction energy count from the surface and the molecule apart, and are negative where they lie lower. A reaction's top is its highest saddle, or what stands in for one, and its products may lie higher still. Its barrier is that top above the whole molecule's bound state, as it's given. No barrier was searched between that state and the gas or a path's start, so the desorption barrier is taken as the binding's size. A reaction's values are those of the site where its path was followed, and its product may lie lower at another. A table of the fastest reaction's rates takes each method's own fastest at each temperature. But on a layer each reaction's way in from the gas was followed too, and gives the top where it's the harder step. A layer's loss counts from the intact layer, with any co-reactant apart. It's that of one of the better-held molecules, so a weaker one may go sooner, and the last ones later. A method that has no value for it is given r²SCAN+rVV10's in the fates. Those and the uptakes are a freshly dosed layer's, before any co-reactant. A star marks what is bound to the surface, and ·H a molecule or ligand that has taken up a hydrogen.", "rates": {"about": "Rates are by transition-state theory, from each named method's energies on r²SCAN+rVV10's structures, with a value for each temperature. The spread is the range of the methods' logarithms. rev-vdW-DF2 and optB88-vdW are close kin, so their agreement shows little. Gases are ideal, with their translation, rigid rotation, symmetry number and spin. Calculated vibrations are r²SCAN+rVV10's harmonic ones, of the whole molecule and of the surface's light atoms that it engages. A small imaginary one counts as real, and any under 50 cm⁻¹ is raised to that. Estimated vibrations come from a rule of ours, which turns a gas's rigid motions into soft vibrations and is fitted to calculated ones, so their prefactors are only typical ones. On 919 calculated states, most of them outside that fit, it misses the free energy's thermal part by 12% on average (about 13-fold in a rate at 280 °C), and by far more with bulky ligands, so it's shifted to match a like calculated state where there is one. For a bulky precursor that is bonded or reacting on an insulator's layer, that shift instead comes from fits of ours to how tightly its structure is held, made on about 4,000 calculated states. With each face left out in turn, they miss those states' thermal part by 5% on average (about threefold in a rate at 250 °C). They're less sure in the most crowded states, and at a top that is no saddle. On a conductor's layer the same fits are used, and are less sure, since they were made on insulators. They're corrected there by half of their mean miss on the clean face, for that precursor or else for others. Every site is taken to cover 0.2 nm², to match the calculated one, to ignore its neighbours and to trap each molecule that strikes it while it's empty. Desorption follows from that by detailed balance. “At once” marks a constant over kT/h, about 10¹³ s⁻¹, where this theory fails and no spread is given. A reaction's rate is how fast an unreacted site is converted for good, if that were its only reaction. A product can fall back until its by-product leaves, or until a further step uses it up, which is assumed to take a second. Only the time that a site spends unreacted is counted, so a rate can exceed that step's. A layer's group that leaves as a molecule counts as lost only once it's in the gas. An H atom that splits off an arriving molecule on a metal is assumed not to return. The rate includes the wait for a molecule, so it can't exceed the collisions, and methods that all reach that limit may still differ on the barrier. Tunnelling, other conformers and a weakly bound molecule's free gliding are left out, so the spread isn't the whole error. These are single steps on an ideal face, and not rates of growth.", "celsius": [150, 250, 350], "pressures_Pa": {"precursor": 10, "inhibitor": 100, "co-reactant": 100}}, "surfaces": {"Mo(110)": {"is": "bare Mo(110)", "work_function_eV": {"r²SCAN+rVV10": 4.74}}, "Si₃N₄": {"is": "amorphous Si₃N₄ with 4.3 NH₂ and 4.3 NH per nm²", "note": "This is one patch of 1.2 nm² of one glass, whose sites differ from each other and from other patches'. Its top has tetrahedra that share an edge, which may be unusually reactive.", "slab's_band_edges_from_the_vacuum_eV": {"r²SCAN+rVV10": {"highest_filled": -4.53, "lowest_empty": -0.76}, "HSE06-D3(BJ)": {"highest_filled": -5.15, "lowest_empty": -0.75}}}}, "precursor_on_the_clean_surfaces": {"Mo(110)": {"cell": "1.12 nm², 64 atoms before the gas, 3×3 k-points and 540 eV", "doubts": ["Some of these results are doubtful; see the notes after them."], "whole_molecule": {"held_by": "9 bonds between its C and the face's Mo, 4 bonds between its Mo and the face's Mo and 5 bonds between its O and the face's Mo", "shortest_distances_Å": {"its C to the face's Mo": 2.02, "its Mo to the face's Mo": 2.69, "its O to the face's Mo": 2.12}, "its_most_stretched_bond": "Mo–C, by 22%", "bader_charge_of_the_bound_molecule_e": -3.18, "binding_energy_eV": {"r²SCAN+rVV10": -5.35, "rev-vdW-DF2": -4.77, "optB88-vdW": -4.51, "spread": "0.84 eV (16%)"}, "vibrations": "calculated", "desorption": {"log10_prefactor_per_second_at_250_C": 20.0, "log10_rate_constant_per_second": {"r²SCAN+rVV10": [-44.3, -32.0, -23.7], "rev-vdW-DF2": [-37.4, -26.4, -19.0], "optB88-vdW": [-34.3, -23.9, -16.9], "spread": [10.0, 8.1, 6.8]}}}, "fastest_reaction_by_r²SCAN+rVV10_at_250_C": {"equation": "Mo(CO)₆ → Mo(CO)₅* + CO*", "doubts": ["Some of these results are doubtful; see the notes after them."], "sort": "scission of its Mo–CO bond", "lengths_at_its_top_Å": {"Mo–C, parting": 2.7}, "bader_charge_of_the_gas's_atoms_at_its_end_e": -3.06, "reaction_energy_eV": {"r²SCAN+rVV10": -5.92, "rev-vdW-DF2": -5.3, "optB88-vdW": -5.03, "spread": "0.89 eV (15%)"}, "vibrations": "calculated", "log10_prefactor_per_second_at_250_C": 12.5, "notes_on_the_results": {"doubts": ["One of its bonds parts where no saddle was located, so its saddle is that of another stage.", "Its reaction energy is that of a lower form of the product, to which no way was calculated."]}}, "notes_on_the_results": {"doubts": ["The bound molecule has a bond far longer than in the gas (Mo–C, by 22%), so it's only loosely called whole."]}}, "Si₃N₄": {"whole_molecule": {"held_by": "1 hydrogen bond between its O and the face's H", "shortest_distances_Å": {"its O to the face's H": 2.25}, "bader_charge_of_the_bound_molecule_e": -0.04, "binding_energy_eV": {"r²SCAN+rVV10": -0.55, "rev-vdW-DF2": -0.41, "optB88-vdW": -0.62, "HSE06-D3(BJ)": -0.67, "ωB97M-V": -0.6, "spread": "0.26 eV (47%)"}, "vibrations": "calculated", "desorption": {"log10_prefactor_per_second_at_250_C": 16.8, "log10_rate_constant_per_second": {"r²SCAN+rVV10": [11.6, 12.6, "at once"], "rev-vdW-DF2": ["at once", "at once", "at once"], "optB88-vdW": [10.7, 11.9, 12.7], "HSE06-D3(BJ)": [10.1, 11.4, 12.3], "ωB97M-V": [10.9, 12.1, 12.8]}}}, "fastest_reaction_by_r²SCAN+rVV10_at_250_C": {"equation": "Mo(CO)₆ → Mo(CO)₅* + CO", "sort": "loss of its CO to the gas", "lengths_at_its_top_Å": {"Mo–C, parting": 2.66, "Mo–N, forming": 2.89}, "reaction_energy_with_the_by_product_in_the_gas_eV": {"r²SCAN+rVV10": -0.04, "rev-vdW-DF2": 0.04, "optB88-vdW": -0.15, "HSE06-D3(BJ)": -0.2, "ωB97M-V": -0.19, "spread": "0.24 eV"}, "desorption_barrier_of_the_by_product_eV": {"r²SCAN+rVV10": 0.32, "rev-vdW-DF2": 0.29, "optB88-vdW": 0.37, "HSE06-D3(BJ)": 0.35, "ωB97M-V": 0.32, "spread": "0.08 eV (25%)"}, "vibrations": "calculated", "log10_prefactor_per_second_at_250_C": 12.6}, "other_reactions": [{"equation": "Mo(CO)₆ → MoC₆O₆(NH₂)*, with what it took from the face in brackets", "doubts": ["Some of these results are doubtful; see the notes after them."], "r²SCAN+rVV10": {"reaction_energy_eV": -0.6}, "notes_on_the_results": {"doubts": ["Its reaction energy is that of a lower form of the product, to which no way was calculated."]}}]}}, "inhibitor_on_the_clean_surfaces": {"Mo(110)": {"cell": "1.12 nm², 64 atoms before the gas, 3×3 k-points and 540 eV", "whole_molecule": {"held_by": "2 bonds between its O and the face's Mo and 4 bonds between its C and the face's Mo", "shortest_distances_Å": {"its O to the face's Mo": 2.08, "its C to the face's Mo": 2.26}, "its_most_stretched_bond": "C–O, by 18%", "bader_charge_of_the_bound_molecule_e": -1.02, "binding_energy_eV": {"r²SCAN+rVV10": -2.6, "rev-vdW-DF2": -2.31, "optB88-vdW": -2.25, "spread": "0.35 eV (13%)"}, "vibrations": "calculated", "desorption": {"log10_prefactor_per_second_at_250_C": 18.7, "log10_rate_constant_per_second": {"r²SCAN+rVV10": [-12.1, -6.2, -2.2], "rev-vdW-DF2": [-8.6, -3.4, 0.1], "optB88-vdW": [-8.0, -2.9, 0.6], "spread": [4.1, 3.3, 2.8]}}}, "fastest_reaction_by_r²SCAN+rVV10_at_250_C": {"equation": "butanal → C₄H₇O* + H*, by C–H scission", "doubts": ["Some of these results are doubtful; see the notes after them."], "sort": "scission of one of its C–H bonds", "lengths_at_its_top_Å": {"C–H, parting": 1.58}, "bader_charge_of_the_gas's_atoms_at_its_end_e": -1.55, "vibrations": "calculated", "log10_prefactor_per_second_at_250_C": 13.1, "notes_on_the_results": {"doubts": ["By r²SCAN+rVV10 at 250 °C its H could return within a second, so its rate holds only if that H is carried off."]}}}, "Si₃N₄": {"whole_molecule": {"held_by": "1 hydrogen bond between its O and the face's H", "shortest_distances_Å": {"its O to the face's H": 2.05}, "bader_charge_of_the_bound_molecule_e": -0.04, "binding_energy_eV": {"r²SCAN+rVV10": -0.71, "rev-vdW-DF2": -0.63, "optB88-vdW": -0.8, "HSE06-D3(BJ)": -0.74, "ωB97M-V": -0.75, "spread": "0.17 eV (24%)"}, "vibrations": "calculated", "desorption": {"log10_prefactor_per_second_at_250_C": 17.0, "log10_rate_constant_per_second": {"r²SCAN+rVV10": [9.8, 11.2, 12.1], "rev-vdW-DF2": [10.9, 12.0, 12.8], "optB88-vdW": [8.8, 10.4, 11.4], "HSE06-D3(BJ)": [9.5, 11.0, 11.9], "ωB97M-V": [9.4, 10.9, 11.8], "spread": [2.1, 1.6, 1.4]}}}, "fastest_reaction_by_r²SCAN+rVV10_at_250_C": {"equation": "butanal → C₄H₈O*, with new covalent bonds", "sort": "a reaction in which the face's Si–N bond parts", "lengths_at_its_top_Å": {"Si–N, parting": 1.89, "O–Si, forming": 2.53, "C–N, forming": 1.55}, "bader_charge_of_the_gas's_atoms_at_its_end_e": -0.49, "vibrations": "calculated", "log10_prefactor_per_second_at_250_C": 11.2}, "other_reactions": [{"equation": "N–H* + butanal → N–(butanal·H)* (one of its paths)", "doubts": ["Some of these results are doubtful; see the notes after them."], "notes_on_the_results": {"doubts": ["At 250 °C its product mostly falls back.", "A neighbouring proton served, and at the path's end its group hasn't got the reacting group's own in return.", "Its reaction energy is that of a lower form of the product, to which no way was calculated."]}}, {"equation": "N–H* + butanal → N–(butanal·H)* (one of its paths)", "doubts": ["Some of these results are doubtful; see the notes after them."], "notes_on_the_results": {"doubts": ["Its reaction energy is that of a lower form of the product, to which no way was calculated."]}}, {"equation": "NH₂* + butanal → N=C₄H₈* + H₂O"}]}}, "inhibitor_layers": {"Mo(110)": {"form": "a layer of C₄H₇O from butanal, held by O–Mo and C–Mo bonds (butanal → C₄H₇O* + ½ H₂)", "molecules_in_the_cell": 9, "molecules_per_nm2": 5.9, "height_Å": 5.9, "bonds_to_the_face": {"C–Mo": {"for_each_molecule": 2.0, "mean_Å": 2.39}, "O–Mo": {"for_each_molecule": 2.4, "mean_Å": 2.19}}, "share_of_the_face_hidden_from_above": 1.0, "widest_opening_from_above_Å": 0.3, "widest_opening_with_one_missing_Å": 0.4, "energy_of_adding_the_first_eV": {"r²SCAN+rVV10": -2.38, "rev-vdW-DF2": -2.19, "optB88-vdW": -2.13, "spread": "0.25 eV (11%)"}, "loss_by_H₂": {"equation": "C₄H₇O* + H₂ → butanal + H*", "doubts": ["Some of these results are doubtful; see the notes after them."], "reaction_energy_with_the_by_product_in_the_gas_eV": {"r²SCAN+rVV10": 0.95, "rev-vdW-DF2": 0.86, "optB88-vdW": 1.01, "spread": "0.15 eV (16%)"}, "vibrations": "calculated", "log10_rate_per_molecule_per_second": {"r²SCAN+rVV10": [-5.8, -3.7, -2.4], "rev-vdW-DF2": [-6.8, -4.6, -3.1], "optB88-vdW": [-3.6, -2.2]}, "notes_on_the_results": {"doubts": ["Its saddle is very loose, or another motion's.", "This is of H₂'s binding. No bound state of the whole molecule was found.", "The layer is crowded, in that its weakest molecule gains 1.8 eV less than a lone one in r²SCAN+rVV10. Any one molecule's loss can relieve that, so a fast loss may only thin the layer."]}}}, "Si₃N₄": {"doubts": ["Some of these results are doubtful; see the notes after them."], "height_Å": 5.4, "bonds_to_the_face": {"C–N": {"mean_Å": 1.43}, "O–Si": {"mean_Å": 1.67}}, "face's_protons_left_in_the_cell": {"N–H": 15}, "energy_of_adding_the_first_eV": {"r²SCAN+rVV10": -1.64, "rev-vdW-DF2": -1.47, "optB88-vdW": -1.55, "HSE06-D3(BJ)": -1.67, "ωB97M-V": -1.63, "spread": "0.20 eV (12%)"}, "notes_on_the_results": {"doubts": ["By r²SCAN+rVV10 this form wouldn't be taken up in 100 s at 100 Pa and then stay for a second, between 100 and 300 °C, so the layer may not form.", "The layer that we call full hides 18% of the face, not counting the face's own groups, and has an opening 9.6 Å wide. One more molecule can be added, and only our criterion on its energy stops the layer there."]}}}, "precursor_on_a_full_layer": {"Mo(110)": {"cell": "1.54 nm², with 196 atoms in the slab and its layer, 2×2 k-points and a cutoff of 540 eV", "whole_molecule": {"held_by": "no bond or hydrogen bond, going by distances", "shortest_distances_Å": {"its O to an inhibitor's H": 2.68}, "height_of_its_Mo_above_the_undisturbed_layer's_highest_heavy_atom_Å": 2.4, "bader_charge_of_the_bound_molecule_e": -0.02, "binding_energy_eV": {"r²SCAN+rVV10": -0.51, "rev-vdW-DF2": -0.39, "optB88-vdW": -0.6, "spread": "0.21 eV (41%)"}, "vibrations": "estimated", "desorption": {"log10_prefactor_per_second_at_250_C": 16.4, "log10_rate_constant_per_second": {"r²SCAN+rVV10": [11.7, 12.6, "at once"], "rev-vdW-DF2": ["at once", "at once", "at once"], "optB88-vdW": [10.6, 11.7, 12.4]}}}}, "Si₃N₄": {"note": "These take the layer as given, though r²SCAN+rVV10 doesn't show it to stay at 150 or 250 or 350 °C.", "whole_molecule": {"held_by": "no bond or hydrogen bond, going by distances", "shortest_distances_Å": {"its O to the face's H": 2.31}, "height_of_its_Mo_above_the_undisturbed_layer's_highest_heavy_atom_Å": -1.5, "bader_charge_of_the_bound_molecule_e": -0.03, "binding_energy_eV": {"r²SCAN+rVV10": -0.59, "rev-vdW-DF2": -0.46, "optB88-vdW": -0.75, "HSE06-D3(BJ)": -0.69, "ωB97M-V": -0.66, "spread": "0.29 eV (49%)"}, "vibrations": "estimated", "desorption": {"log10_prefactor_per_second_at_250_C": 16.4, "log10_rate_constant_per_second": {"r²SCAN+rVV10": [10.7, 11.8, 12.5], "rev-vdW-DF2": [12.3, "at once", "at once"], "optB88-vdW": [8.8, 10.3, 11.2], "HSE06-D3(BJ)": [9.5, 10.8, 11.7], "ωB97M-V": [9.9, 11.1, 12.0], "spread": [3.5, null, null]}}}, "fastest_reaction_by_r²SCAN+rVV10_at_250_C": {"equation": "Mo(CO)₆ → Mo(CO)₅* + CO", "sort": "loss of its CO to the gas", "lengths_at_its_top_Å": {"Mo–C, parting": 2.74, "Mo–N, forming": 2.85}, "reaction_energy_with_the_by_product_in_the_gas_eV": {"r²SCAN+rVV10": 0.17, "rev-vdW-DF2": 0.22, "optB88-vdW": -0.07, "HSE06-D3(BJ)": 0.0, "ωB97M-V": 0.01, "spread": "0.29 eV (171%)"}, "desorption_barrier_of_the_by_product_eV": {"r²SCAN+rVV10": 0.15, "rev-vdW-DF2": 0.13, "optB88-vdW": 0.2, "HSE06-D3(BJ)": 0.16, "ωB97M-V": 0.15, "spread": "0.07 eV (47%)"}, "vibrations": "calculated and estimated", "log10_prefactor_per_second_at_250_C": 12.2}}}, "precursor_on_a_layer_with_one_molecule_missing": {"Mo(110)": {"cell": "1.54 nm², with 184 atoms in the slab and its layer, 2×2 k-points and a cutoff of 540 eV", "whole_molecule": {"held_by": "no bond or hydrogen bond, going by distances", "shortest_distances_Å": {"its O to an inhibitor's H": 2.57}, "height_of_its_Mo_above_the_undisturbed_layer's_highest_heavy_atom_Å": 2.0, "bader_charge_of_the_bound_molecule_e": -0.03, "binding_energy_eV": {"r²SCAN+rVV10": -0.44, "rev-vdW-DF2": -0.32, "optB88-vdW": -0.55, "spread": "0.23 eV (52%)"}, "vibrations": "estimated", "desorption": {"log10_rate_constant_per_second": {"r²SCAN+rVV10": [12.5, "at once", "at once"], "rev-vdW-DF2": ["at once", "at once", "at once"], "optB88-vdW": [11.1, 12.2, 12.8]}}}, "fastest_reaction_by_r²SCAN+rVV10_at_250_C": {"equation": "Mo(CO)₆ → Mo(CO)₅* + CO*", "sort": "scission of its Mo–CO bond", "lengths_at_its_top_Å": {"Mo–C, parting": 2.91}, "reaction_energy_eV": {"r²SCAN+rVV10": -0.62, "rev-vdW-DF2": -0.29, "optB88-vdW": -0.51, "spread": "0.33 eV (53%)"}, "vibrations": "estimated", "log10_prefactor_per_second_at_250_C": 10.1}, "other_reactions": [{"equation": "[C₄H₇O]* + Mo(CO)₆ → [C₄H₇O]Mo(CO)₅* + CO, where the inhibitor's group is in square brackets", "doubts": ["Its way in between the inhibitors wasn't followed all the way from the gas, and may have a higher point.", "Some of these results are doubtful; see the notes after them."], "r²SCAN+rVV10": {"reaction_energy_with_the_by_product_in_the_gas_eV": 2.24}, "notes_on_the_results": {"doubts": ["Its saddle wasn't followed down to the reactants and the products."]}}]}, "Si₃N₄": "The cell holds one molecule, so this is the clean surface."}, "comparison": {"about": "These are calculated steps on ideal slabs, and no forecast of whether or where a film grows, even where the methods agree. A rule that we built on such steps called 22 of 50 published cases of selective deposition rightly (44%), where always saying “no selectivity” gets 25. What follows comes from the same states as the rates above. The precursor's uptake is how often an empty site gains it for at least a second. Where the bound molecule stays that long, every collision is assumed to count, less any that a calculated saddle before that state turns back. Otherwise it's the collisions times the chance of its likeliest reaction that leaves its central atom there. It has a range where a product can fall back or carry that atom off, or where the whole molecule, if it ignored its neighbours, would fill most sites but leaves within a second, as the further step that uses that state up takes a second or no time. Where r²SCAN+rVV10 has a by-product leave within that second, its calculated exit is the further step, and gives no range. By our own criterion the inhibitor stays where a lone molecule takes the layer's form within 100 s at 100 Pa, and then can't return to the gas within a second. A form that loses an H to a metal, or an acidic one to a bare metallic nitride's N or a metal's adsorbed O (whose hop to the metal is assumed), stays instead unless it's over 0.2 eV uphill in free energy, with that H adsorbed or gone as H₂ at 0.1 Pa, and always where we lack the H's energy. The layer is then taken to be complete, unless heat removes one of its molecules, or takes one over the top of a scission on a metal (other than a β hydrogen's), within a second, which may only thin it, and the precursor then has no rate. Nor has it where a form that wouldn't last crosses such a top, or loses one of two fragments other than H, sooner than it returns to the gas. Otherwise, where no form stays the surface is taken to be clean, though a few molecules may still break there, and where only another form does, whose layer wasn't calculated, the precursor has no rate. A layer is full by our own cut-off on what a further molecule gains, and a missing molecule's site is as it was before the inhibitor came. Further bonds, cross-links and reactions of a molecule's leftover ligands are left out, and only a few sorts of loss were searched. A form that has given off a by-product is assumed not to return, though on a hydroxylated oxide it might, by taking a neighbouring OH's proton.", "the_inhibitor's_fate": {"Mo(110)": {"note": "These leave out its decomposition, which has no calculated rate.", "r²SCAN+rVV10": ["stays unless it decomposes", "stays unless it decomposes", "stays but may not fill its layer"], "rev-vdW-DF2": ["stays but may not fill its layer", "stays but may not fill its layer", "stays but may not fill its layer"], "optB88-vdW": ["stays unless it decomposes", "stays but may not fill its layer", "stays but may not fill its layer"]}, "Si₃N₄": {"note": "These leave out its decomposition, which has no calculated rate.", "r²SCAN+rVV10": ["reacts too slowly to stay", "reacts too slowly to stay", "reacts too slowly to stay"], "rev-vdW-DF2": ["reacts too slowly to stay", "reacts too slowly to stay", "doesn't stay"], "optB88-vdW": ["reacts too slowly to stay", "reacts too slowly to stay", "doesn't stay"], "HSE06-D3(BJ)": ["reacts too slowly to stay", "reacts too slowly to stay", "stays"], "ωB97M-V": ["reacts too slowly to stay", "reacts too slowly to stay", "reacts too slowly to stay"]}}, "log10_of_the_precursor's_uptake_on_Mo(110)_over_that_on_Si₃N₄": {"without the inhibitor": {"r²SCAN+rVV10": [11.8, 10.3, 9.3], "rev-vdW-DF2": [13.2, 11.5, 10.3], "optB88-vdW": [10.4, 9.2, 8.4], "spread": [2.8, 2.3, 1.9]}}, "at_250_C": {"the inhibitor": "By r²SCAN+rVV10, on Mo(110) the inhibitor stays unless it decomposes, and on Si₃N₄ it reacts too slowly to stay. On Mo(110) no rate is given for the layer's loss by heat. On Si₃N₄ the inhibitor would react in about 10^2.4 s, so a longer dose or a slightly lower barrier would leave some of it. The film's own surface is like Mo(110), so in this model further doses of the inhibitor would fare on the film as they do there.", "without the inhibitor": "By r²SCAN+rVV10, on Mo(110) the precursor binds by 5.4 eV and stays, and is assumed to be taken up at every collision, which is an upper limit, as any barrier on its way in is left out. On Mo(110) its bound state already has a bond far longer than in the gas, and so is partly reacted. On Si₃N₄ the precursor is taken up by reacting (Mo(CO)₆ → Mo(CO)₅* + CO), at about 10^-6 s⁻¹. Its calculated uptake is at least tenfold faster on Mo(110) by all 3 methods."}}, "run_times": {"about": "Measured hours of all the calculations that this pair draws on, most of which other records share. A card is a GPU.", "programs": ["dft", "dft", "PET-MAD-S 1.6.0", "simple-dftd3 1.7"], "r²SCAN+rVV10": {"core_hours": 1237.26, "card_hours": 0.29}, "rev-vdW-DF2": {"core_hours": 210.33}, "optB88-vdW": {"core_hours": 176.96}, "HSE06-D3(BJ)": {"core_hours": 0.95, "card_hours": 0.18}, "ωB97M-V": {"core_hours": 11.71, "card_hours": 0.31}, "searches, and other runs": {"core_hours": 607.94, "card_hours": 0.26}}}